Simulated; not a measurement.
{"formula": "Ba2GdFeO6", "space_group": "Fm-3m", "property": "relaxed structure and formation energy", "method": {"name": "r²SCAN+U (U = 2.5 eV on Fe)", "program": "dft", "known_error": "On oxides and halides with a U in our tests, it missed measured formation enthalpies by 0.03 eV per atom and volumes by 1% on average. Its competing phases and elements may have used any of our builds. Put on one zero, their energies agreed within 0.13 meV per atom in nine of ten, but about one magnetic run in fifty ended in another state."}, "notes": ["A learned potential took the relaxation's first steps, and DFT finished it. No distortion of lower symmetry was looked for, except any that an order of spins or orbitals brings, so the crystal may be unstable against one.", "The hull is built from a list of measured and predicted phases of these elements, in the same method. Most of those were relaxed by a learned potential and then loosely by DFT, which in a few left the potential's cell as it was.", "The energies of the metals with a U, and of O₂, F₂ and Cl₂, each have a shift that is fitted to measured formation enthalpies.", "The formation energy is relative to bcc Ba, ferromagnetic hcp Gd, Fe's fitted energy and O₂'s fitted energy.", "Our list of phases has no other structure of this formula, so none was compared.", "Its gap is called direct or indirect in the zone of the magnetic cell, which is twice as large as the crystal's primitive cell and folds its bands.", "In our tests on oxides, the gap in r²SCAN with a U missed measured ones by 0.5 eV on average, and was about as often too wide as too narrow.", "r²SCAN+U can choose the wrong magnetic order, or give one to a crystal that really has none."], "structure": {"cell": {"a": 8.251}, "sites": [["Ba", "8c", 0.25, 0.25, 0.25], ["Gd", "4a", 0, 0, 0], ["Fe", "4b", 0.5, 0.5, 0.5], ["O", "24e", 0.272, 0, 0]], "relaxed_in": "r²SCAN+U (U = 2.5 eV on Fe)", "before_relaxation": {"source": "a calculated one from the Alexandria database", "space_group": "Fm-3m", "cell": {"a": 8.379}, "sites": [["Ba", "8c", 0.25, 0.25, 0.25], ["Gd", "4a", 0, 0, 0], ["Fe", "4b", 0.5, 0.5, 0.5], ["O", "24e", 0.2672, 0, 0]]}}, "values": {"formation_energy_eV_per_atom": -2.678, "energy_above_hull_meV_per_atom": 14, "band_gap_eV": 0.85, "gap_is_direct": true, "least_direct_gap_eV": 0.85, "density_g_per_cm3": 6.9, "volume_Å3_per_atom": 14.04, "magnetic_order": "antiferromagnetic", "kind_of_order_is_decided_in_this_method": true, "net_moment_μB_per_formula_unit": 0.0, "dimensions_of_bonding": 3, "is_polar": false, "nearest_neighbours_Å": {"Fe–O": 1.88, "Gd–O": 2.24, "Ba–O": 2.92}, "neighbours": {"Ba": "12 O at 2.92 Å [BaO₁₂ cuboctahedron]", "Gd": "6 O at 2.24 Å [GdO₆ octahedron]", "Fe": "6 O at 1.88 Å [FeO₆ octahedron]", "O": "1 Fe at 1.88 Å, 1 Gd at 2.24 Å and 4 Ba at 2.92 Å"}, "shortest_distances_of_other_pairs_Å": {"Ba–Gd": 3.57, "Ba–Fe": 3.57}, "lowest_mixture_of_other_formulas": [{"formula": "BaGdFeO4", "space_group": "Pnma", "share_of_atoms": 0.7, "formation_energy_eV_per_atom": -2.909, "structure_is_by_analogy": true}, {"formula": "BaO2", "space_group": "I4/mmm", "share_of_atoms": 0.3, "formation_energy_eV_per_atom": -2.186, "structure_is_from": "the Materials Project"}], "energy_above_that_mixture_meV_per_atom": 14}, "notes_on_the_results": {"notes": ["Through its 12 O, Ba shares faces with 6 Ba, 4 Gd and 4 Fe, and corners with 12 Ba. Through its 6 O, Gd shares faces with 8 Ba, and corners with 6 Fe. Through its 6 O, Fe shares faces with 8 Ba, and corners with 6 Gd.", "Occupations of the d shells' natural orbitals, out of 1 for each spin, with U = 2.5 eV on Fe: Fe, majority 0.99 × 3, 0.71, 0.69 and minority 0.43, 0.42, 0.20 × 2, 0.19."]}, "run_times": {"relaxation_and_ground_state": ["The learned potential PET-OMat, first guess at the structure, which DFT may not use (10 atoms): 7 s on 4 vCPUs (Intel Xeon).", "r²SCAN+U single point, 22 runs (spin-polarised): from 8 s (10 atoms, 5×5×5 k-mesh, light settings) to 50 s (20 atoms, 64 k-points, light settings) on 4 vCPUs (Intel Xeon), summing to 6.8 min.", "r²SCAN+U single point, 2 runs (20 atoms, 216 k-points, spin-polarised): 15 to 22 s each on 16 vCPUs (Intel Xeon).", "r²SCAN+U search for the lowest filling of the orbitals (10 atoms, 16 k-points, spin-polarised, light settings): 28 s on 4 vCPUs (Intel Xeon).", "r²SCAN+U relaxation, 2 runs (10 atoms, 5×5×5 k-mesh, spin-polarised): 22 s (4 steps) and 30 s (5 steps) on 4 vCPUs (Intel Xeon).", "r²SCAN+U relaxation, 2 runs (20 atoms, 64 k-points, spin-polarised, 4 steps): 9 s each on 16 vCPUs (AMD EPYC).", "r²SCAN+U single point with band energies, 2 runs (20 atoms, 216 k-points, spin-polarised): 10 s (bands at 8 k-points) and 36 s (bands at 66 k-points) on 16 vCPUs.", "Together these used 60 vCPU-minutes."]}}